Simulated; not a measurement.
{"formula": "C7H9N3O2", "space_group": "P-1", "property": "refractive index and optical absorption", "method": {"name": "r²SCAN+rVV10 by independent particles, moved to HSE06's gap, without excitons, local fields, phonons or spin–orbit coupling", "program": "dft", "known_error": "In our tests on three crystals of molecules or rare-gas atoms the refractive index was 6 to 9% too high, partly because their relaxed cells are denser than the measured ones."}, "notes": ["Local fields, which are strong in a molecule or a molecular ion, would lower the index most along its bonds, and can halve the birefringence, though they hardly changed a carbonate's.", "The onsets rest on HSE06's gap, which is too narrow in such crystals, and leave out excitons, which lower a real edge and so take back much of that error, or reverse it. In our two tests, that gap lay 0.3 and 0.4 eV above the measured edge of absorption.", "Coordinates of k are in the reciprocal axes of the conventional cell.", "The remaining notes are on the crystal's structure and ground state.", "In a crystal of molecules, the gap in r²SCAN+rVV10 was typically 35 to 45% narrower than by G₀W₀ in our tests."], "values": {"refractive_index_at_long_wavelengths": 1.81, "electronic_permittivity": 3.35, "refractive_index_at_589_nm": 1.88, "refractive_index_at_589_nm_by_polarisation": {"at 35° from c": 1.48, "at 31° from b": 1.81, "at 43° from a": 2.36}, "birefringence_at_long_wavelengths": 0.714, "birefringence_at_589_nm": 0.874, "abbe_number": 13, "onset_of_direct_absorption_at_1_per_μm_eV": 3.7, "onset_above_band_gap_eV": 0.07, "onset_of_direct_absorption_at_10_per_μm_eV": 3.88, "direct_absorption_at_589_nm_per_μm": 0, "efficiency_of_an_ideal_solar_cell_0.5_μm_thick_by_direct_absorption_percent": 0.6}, "structure": {"cell": {"a": 6.366, "b": 7.765, "c": 8.453, "alpha": 73, "beta": 84.95, "gamma": 70.04}, "sites": [["C", "2i", -0.0002, 0.1485, 0.1781], ["C", "2i", 0.0367, 0.022, 0.7359], ["C", "2i", 0.1152, 0.8279, 0.3904], ["C", "2i", 0.1551, 0.7189, 0.9406], ["C", "2i", 0.3454, 0.7564, 0.9683], ["C", "2i", 0.3715, 0.9266, 0.8735], ["C", "2i", 0.3878, 0.2943, 0.4006], ["H", "2i", 0.0448, 0.4945, 0.7194], ["H", "2i", 0.0684, 0.7008, 0.4475], ["H", "2i", 0.1304, 0.5865, 0.0107], ["H", "2i", 0.146, 0.176, 0.206], ["H", "2i", 0.2237, 0.2984, 0.7254], ["H", "2i", 0.3552, 0.1623, 0.469], ["H", "2i", 0.3616, 0.585, 0.6147], ["H", "2i", 0.4705, 0.6564, 0.0602], ["H", "2i", 0.4806, 0.039, 0.1139], ["O", "2i", 0.2062, 0.4315, 0.7198], ["O", "2i", 0.2612, 0.4233, 0.294], ["N", "2i", 0.2211, 0.058, 0.762], ["N", "2i", 0.2936, 0.8457, 0.4329], ["N", "2i", 0.4183, 0.6981, 0.5551]], "relaxed_in": "r²SCAN+rVV10", "starting_structure": "a measured one from the Crystallography Open Database"}, "ground_state": {"method": "r²SCAN+rVV10", "program": "dft", "energy_above_hull_meV_per_atom": 239, "magnetic_order": "none"}, "notes_on_the_results": {"notes": ["Every transition is moved up by 0.81 eV, which makes the least direct gap 3.63 eV, as in HSE06. That is also its band gap.", "The transition across r²SCAN+rVV10's least direct gap, at the zone-boundary point k = (0.5, 0.5, 0.5), is forbidden or nearly so: its Kane energy 2|p|²/m is under 0.01 eV. The first transition at that point whose mean Kane energy is 1 eV or more lies 0.27 eV higher.", "Some polarisation reaches 1 per μm at 3.66 eV, and each has done so by 4.40 eV. But they don't all reach it at once until 4.63 eV.", "Up to 11 eV, the mean ε₂, smoothed by 0.1 eV, has 5 peaks, of which the lowest in energy and the most prominent are 7.6 at 4.2 eV, 1.2 at 4.8 eV, 2.0 at 5.9 eV and 3.3 at 6.7 eV.", "The mean indices, the absorption, its onsets and the efficiency are from n and k averaged over the three principal polarisations, whose permittivities are the eigenvalues of the complex tensor. The electronic permittivity is the mean of those eigenvalues in the static limit, and so needn't be the mean index squared.", "The remaining notes are on the crystal's structure and ground state.", "Its volume ends 5% smaller than in the measured structure from which it began. The calculation leaves out thermal and zero-point expansion."]}, "run_times": {"this_property": ["HSE06 single point with band energies (42 atoms, 36 k-points, bands at 7 k-points): 19 s on 32 vCPUs (AMD EPYC).", "r²SCAN+rVV10 single point with independent-particle optics (42 atoms, 48 k-points, 160 bands, k·p interpolation between the k-points): 23 s on 16 vCPUs (AMD EPYC).", "r²SCAN+rVV10 single point with independent-particle optics (42 atoms, 48 k-points, 1 k-point for the optics, 58 empty bands): 20 s on 16 vCPUs (AMD EPYC).", "Together these used 22 vCPU-minutes."]}}